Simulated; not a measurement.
{"formula": "Hf2Cr4Si5", "space_group": "Ibam", "property": "magnetic ground state among collinear orders", "method": {"name": "r²SCAN", "program": "dft", "known_error": "On metals of V to Ni other than oxides and halides in our tests, it told rightly whether a magnet has a net moment or is an antiferromagnet in 82 of 96, made strong magnets' net moments 14% too large on average, and gave moments to 13 of 22 that have no magnetic order. Its competing phases and elements may have used any of our builds. Put on one zero, their energies agreed within 0.13 meV per atom in nine of ten, but about one magnetic run in fifty ended in another state."}, "notes": ["The moments are spins alone, and a site's is that within a sphere whose radius is about 0.4 of its atom's shortest bond.", "A label such as Cr1 counts that element's sites, in the structure's order.", "The values with spin–orbit coupling rest on a further run, with no atom moved and the spins started along c. All the others leave it out.", "Plain r²SCAN's moments in the antiferromagnetic metals that we tested were about right where the measured ones are large, but 1 to 2 μB too high where those are about 2 μB or less. Plain r²SCAN also gives moments, small or large, to many metals that have no magnetic order."], "caution": "Some of these results are doubtful; see the notes after them.", "values": {"magnetic_order": "antiferromagnetic", "kind_of_order_is_decided_in_this_method": true, "net_moment_μB_per_formula_unit": 0.0, "site_moments_μB": {"Hf": [0.06, -0.06], "Cr1": [1.61, -1.61], "Cr2": [1.62, -1.62]}, "with_spin_orbit": {"sizes_of_spin_moments_μB": {"Cr": 1.61}}, "without_it_on_the_same_k_points": {"sizes_of_spin_moments_μB": {"Cr": 1.62}}, "list_of_orders": [{"order": "spins opposed in all of the Cr1–Cr1 pairs at 2.46 Å, half of the Cr1–Cr2 pairs at 3.05 Å, all of the Cr2–Cr2 pairs at 4.19 Å, all of the Cr1–Cr1 pairs at 6.10 Å and half of the Cr2–Cr2 pairs at 6.52 Å (1.1 to 1.4 μB on Cr)", "energy_meV_per_magnetic_atom": -38}, {"order": "the ground state's order (spins opposed in all of the Cr1–Cr1 pairs at 2.46 Å, half of the Cr1–Cr2 pairs at 3.05 Å, all of the Cr2–Cr2 pairs at 4.19 Å, none of the Cr1–Cr1 pairs at 6.10 Å and all of the Cr2–Cr2 pairs at 6.52 Å)", "energy_meV_per_magnetic_atom": -38}, {"order": "spins opposed in all of the Cr2–Cr2 pairs at 4.19 Å and half at 6.52 Å (1.5 μB on only half of the Cr)", "energy_meV_per_magnetic_atom": -33}, {"order": "parallel spins (0.7 μB on Cr)", "energy_meV_per_magnetic_atom": 0}]}, "structure": {"cell": {"a": 7.608, "b": 16.054, "c": 4.935}, "sites": [["Hf", "8j", 0.1217, 0.1418, 0], ["Cr", "8g", 0, 0.3089, 0.25], ["Cr", "8j", 0.2467, 0.4388, 0], ["Si", "4a", 0, 0, 0.25], ["Si", "8j", 0.0748, 0.5636, 0], ["Si", "8j", 0.2064, 0.7883, 0]], "relaxed_in": "r²SCAN", "starting_structure": "a calculated one from the Materials Project"}, "ground_state": {"method": "r²SCAN", "program": "dft", "energy_above_hull_meV_per_atom": 0}, "notes_on_the_results": {"notes": ["By their coarse meshes of k-points, the list's energies can be several meV off.", "Spins are opposed in all of the Cr1–Cr1 pairs at 2.47 Å and in half of the Cr1–Cr2 pairs at 3.06 Å.", "This is the lowest state found from 49 collinear starts. The list's distances and energies, per Cr, are from rougher runs with fewer k-points, on the structure relaxed from parallel spins. With the two compared states relaxed and with the full k-points, this state lies 48 meV per Cr below parallel spins. The order that is lowest in the list ends 3.4 meV per Cr above this one. The list leaves out further states, from −21 up.", "In its magnetic order, a distortion shifts atoms by up to 0.03 Å, which is averaged out in the structure that is given."]}}